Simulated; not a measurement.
{"formula": "Sc3Au4Zn2", "space_group": "C2/m", "property": "relaxed structure and formation energy", "method": {"name": "r²SCAN", "program": "our DFT code", "known_error": "On alloys and other crystals with few anions or none in our tests, it missed measured formation enthalpies by 0.05 eV per atom and volumes by 1.5% on average. Its competing phases and elements may have used any of our builds. Put on one zero, their energies agreed within 0.13 meV per atom in nine of ten, but about one magnetic run in fifty ended in another state."}, "notes": ["A learned potential took the relaxation's first steps, and DFT finished it. No distortion of lower symmetry was looked for, except any that an order of spins or orbitals brings, so the crystal may be unstable against one.", "The values with spin–orbit coupling rest on a further run, with no atom moved. All the others leave it out. In our tests on six compounds, our DFT code and VASP differed by 0.01 eV per atom on average in the coupling's effect on the formation energy.", "The hull is built from a list of measured and predicted phases of these elements, in the same method. Most of those were relaxed by a learned potential and then loosely by DFT, which in a few left the potential's cell as it was.", "In our tests the cohesive energies of 22 transition metals missed by 0.4 eV per atom on average, and a compound carries its elements' errors in proportion.", "The states at the Fermi level are averaged over about 0.1 eV.", "A label such as Sc1 counts that element's sites, in the structure's order.", "The formation energy is relative to hcp Sc (ferromagnetic in r²SCAN, unlike the real metal; the moments lower that metal by about 40 meV per Sc atom), fcc Au and hcp Zn."], "structure": {"cell": {"a": 8.376, "b": 4.693, "c": 8.474, "beta": 99.64}, "sites": [["Sc", "2a", 0, 0, 0], ["Sc", "4i", 0.3715, 0, 0.2583], ["Au", "4i", 0.0503, 0, 0.3388], ["Au", "4i", 0.3123, 0, 0.9177], ["Zn", "4i", 0.2716, 0, 0.5971]], "relaxed_in": "r²SCAN", "before_relaxation": {"source": "a calculated one from the Alexandria database", "space_group": "C2/m", "cell": {"a": 8.412, "b": 4.741, "c": 8.544, "beta": 99.08}, "sites": [["Sc", "2a", 0, 0, 0], ["Sc", "4i", 0.3698, 0, 0.2567], ["Au", "4i", 0.0479, 0, 0.3372], ["Au", "4i", 0.3141, 0, 0.9162], ["Zn", "4i", 0.2746, 0, 0.595]]}}, "values": {"formation_energy_eV_per_atom": -0.689, "energy_above_hull_meV_per_atom": 49, "cohesive_energy_eV_per_atom": 3.88, "band_gap_eV": 0.0, "states_at_fermi_level_per_eV_per_atom": 0.52, "unenhanced_sommerfeld_coefficient_mJ_per_K2_per_mol_of_atoms": 1.23, "density_g_per_cm3": 10.65, "volume_Å3_per_atom": 18.24, "magnetic_order": "none", "formation_energy_with_spin_orbit_eV_per_atom": -0.714, "band_gap_with_spin_orbit_eV": 0.0, "states_at_fermi_level_with_spin_orbit_per_eV_per_atom": 0.54, "dimensions_of_bonding": 3, "is_polar": false, "nearest_neighbours_Å": {"Au–Zn": 2.62, "Sc–Au": 2.81}, "neighbours": {"Sc1": "8 Au (2 at 2.82, 2 at 2.83 and 4 at 2.85 Å) and 6 Sc (2 at 3.49 and 4 at 3.50 Å)", "Sc2": "7 Au at 2.81 to 3.25 Å, 4 Zn (2 at 2.99, 1 at 3.03 and 1 at 3.12 Å) and 3 Sc (1 at 3.49 and 2 at 3.50 Å)", "Au1": "4 Zn (1 at 2.62, 2 at 2.78 and 1 at 2.84 Å), 4 Sc (2 at 2.81, 1 at 2.83 and 1 at 2.88 Å) and 1 Au at 2.99 Å", "Au2": "1 Zn at 2.68 Å, 7 Sc at 2.82 to 3.25 Å and 3 Au (2 at 3.00 and 1 at 3.22 Å)", "Zn": "5 Au at 2.62 to 2.84 Å, 2 Zn at 2.85 Å and 4 Sc (2 at 2.99, 1 at 3.03 and 1 at 3.12 Å)"}, "lowest_mixture_of_other_formulas": [{"formula": "ScAuZn", "space_group": "P-62m", "share_of_atoms": 0.667, "formation_energy_eV_per_atom": -0.669, "structure_is_from": "OQMD"}, {"formula": "ScAu2", "space_group": "I4/mmm", "share_of_atoms": 0.333, "formation_energy_eV_per_atom": -0.874, "structure_is_from": "the Materials Project"}], "energy_above_that_mixture_meV_per_atom": 49}, "notes_on_the_results": {"notes": ["Another structure of this formula, one built by analogy with a form of Y₃Au₄Zn₂, in space group Amm2, lies 18 meV per atom below the crystal. That structure has a formation energy of −0.707 eV per atom and 18.3 Å³ per atom, and is listed with 9 atoms in its primitive cell. On its own mesh of k-points, that structure's gap is zero in r²SCAN.", "No lower state came from starting with parallel or opposed spins."]}, "run_times": {"relaxation_and_ground_state": ["The learned potential PET-MAD, first guess at the structure, which DFT may not use (9 atoms): 10 s on 4 vCPUs (Intel Xeon).", "Our DFT code, r²SCAN single point, 5 runs (9 atoms): from 13 s (240 k-points, light settings) to 17 s (64 k-points, spin-polarised) on 4 vCPUs (Intel Xeon), summing to 74 s.", "Our DFT code, r²SCAN single point, 10 runs: from 9 s (9 atoms, 240 k-points, spin-polarised, light settings) to 34 s (18 atoms, 120 k-points, spin-polarised, light settings) on 16 vCPUs, summing to 2.7 min.", "Our DFT code, r²SCAN relaxation (9 atoms, 256 k-points, 5 steps): 17 s on 16 vCPUs (Intel Xeon).", "Our DFT code, r²SCAN single point with band energies (9 atoms, 288 k-points, bands at 368 k-points): 15 s on 16 vCPUs (Intel Xeon).", "Our DFT code, r²SCAN single point with density of states (9 atoms, 108 k-points, 864-point k-mesh for the density of states): 9 s on 16 vCPUs (Intel Xeon).", "Our DFT code, r²SCAN+SOC single point with density of states (9 atoms, 108 k-points, 864-point k-mesh for the density of states): 48 s on 16 vCPUs (Intel Xeon).", "Together these used 72 vCPU-minutes."]}}